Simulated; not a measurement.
{"formula": "ZnMnGeO4", "space_group": "Pnma", "property": "phonon spectrum", "method": {"name": "harmonic phonons by finite displacements in r²SCAN+U", "program": "The DFT code for the forces and phonopy 4.13 for the interpolation, with our own scripts for the force constants and sums", "known_error": "In our tests of r²SCAN on magnetic insulators, mostly with a U, the highest optical frequency at Γ, without any longitudinal shift, was typically 1% from the measured one and at worst 35% (17 crystals), and the entropy, which lacks the spins' part, up to 22% too low (4)."}, "notes": ["The force constants are from frozen waves at 9 distinct wavevectors, on a superlattice that is at least 15 Å across.", "The LO–TO splitting is from Born charges and ε∞ found by perturbation theory with PBEsol+U, on the crystal as relaxed in PBEsol+U, with a U of 3.9 eV on Mn, so the longitudinal modes and the highest frequency are less sure than the rest.", "The optical frequencies at Γ are without the shift of the longitudinal modes.", "The sums over the modes are given whether or not the crystal survives to each temperature, and leave out anharmonicity, thermal expansion and the spins' part.", "An instability between the calculated wavevectors could be missed, as could a weak one to a uniform strain.", "The Debye temperature is that of a Debye spectrum with the same mean frequency, and can lie far from the usual one, which rests on the sound waves.", "The dispersion's lines are in the reciprocal axes of the conventional cell, and run from Γ up to the wave that doubles the primitive cell. A point with * is interpolated, which is least sure for the lowest branches, and can make a real mode imaginary. At ζ = 0 the longitudinal modes have their shift for that direction.", "Wavevectors q are in the reciprocal axes of the conventional cell.", "The remaining notes are on the crystal's structure and ground state.", "In our tests on oxides of divalent Mn or Ni, the gap in r²SCAN with a U was mostly too narrow, by up to 1.8 eV.", "r²SCAN+U can choose the wrong magnetic order, or give one to a crystal that really has none."], "structure": {"cell": {"a": 10.696, "b": 6.187, "c": 4.971}, "sites": [["Zn", "4a", 0, 0, 0], ["Mn", "4c", 0.2231, 0.25, 0.489], ["Ge", "4c", 0.4094, 0.25, 0.9307], ["O", "4c", 0.0577, 0.25, 0.7363], ["O", "4c", 0.4115, 0.25, 0.2805], ["O", "8d", 0.1596, 0.5255, 0.2686]], "relaxed_in": "r²SCAN+U (U = 1.7 eV on Mn)", "starting_structure": "a calculated one from the Materials Project"}, "values": {"has_imaginary_modes": false, "highest_frequency_cm-1": 814, "optical_frequencies_at_gamma_cm-1": [41, 84, 86, 95, 106, 110, 111, 124, 125, 127, 129, 133, 134, 142, 143, 159, 165, 167, 170, 171, 177, 178, 205, 213, 216, 217, 221, 230, 232, 235, 236, 238, 241, 243, 257, 259, 276, 277, 279, 282, 284, 310, 327, 328, 328, 329, 334, 343, 345, 356, 362, 371, 386, 405, 408, 408, 413, 427, 429, 448, 452, 460, 471, 476, 480, 653, 658, 678, 688, 689, 701, 703, 723, 736, 737, 740, 742, 761, 762, 766, 770], "highest_longitudinal_frequency_at_gamma_cm-1": 814, "frequencies_at_zone_boundary_cm-1": {"q = (1/2, 0, 0)": [34, 34, 47, 47, 84, 84, 84, 84, 112, 112, 127, 127, 130, 130, 136, 136, 149, 149, 161, 161, 166, 166, 169, 169, 190, 190, 215, 215, 220, 220, 231, 231, 237, 237, 252, 252, 255, 255, 269, 269, 279, 279, 284, 284, 318, 318, 324, 324, 337, 337, 349, 349, 368, 368, 398, 398, 406, 406, 421, 421, 432, 432, 450, 450, 473, 473, 474, 474, 656, 656, 689, 689, 702, 702, 723, 723, 737, 737, 744, 744, 762, 762, 771, 771], "q = (1/2, 0, 1/2)": [74, 74, 90, 90, 92, 92, 95, 95, 109, 109, 117, 117, 120, 120, 153, 153, 156, 156, 160, 160, 170, 170, 189, 189, 195, 195, 195, 195, 207, 207, 210, 210, 228, 228, 240, 240, 244, 244, 265, 265, 287, 287, 290, 290, 296, 296, 297, 297, 321, 321, 339, 339, 370, 370, 378, 378, 401, 401, 435, 435, 440, 440, 459, 459, 477, 477, 496, 496, 674, 674, 674, 674, 694, 694, 696, 696, 744, 744, 745, 745, 773, 773, 799, 799], "q = (0, 0, 1/2)": [74, 74, 88, 88, 94, 94, 96, 96, 106, 106, 112, 112, 121, 121, 150, 150, 153, 153, 164, 164, 175, 175, 192, 192, 197, 197, 199, 199, 200, 200, 212, 212, 219, 219, 244, 244, 247, 247, 265, 265, 287, 287, 289, 289, 293, 293, 298, 298, 320, 320, 340, 340, 369, 369, 378, 378, 401, 401, 437, 437, 440, 440, 459, 459, 474, 474, 497, 497, 666, 666, 682, 682, 694, 694, 696, 696, 744, 744, 745, 745, 773, 773, 799, 799], "q = (0, 1/2, 0)": [77, 77, 79, 79, 92, 92, 101, 101, 114, 114, 116, 116, 136, 136, 147, 147, 155, 155, 161, 161, 175, 175, 184, 184, 199, 199, 199, 199, 209, 209, 215, 215, 234, 234, 236, 236, 258, 258, 263, 263, 294, 294, 296, 296, 314, 314, 318, 318, 348, 348, 358, 358, 368, 368, 371, 371, 396, 396, 430, 430, 446, 446, 457, 457, 467, 467, 469, 469, 659, 659, 665, 665, 729, 729, 734, 734, 738, 738, 747, 747, 762, 762, 766, 766], "q = (1/2, 1/2, 0)": [80, 80, 80, 80, 90, 90, 90, 90, 116, 116, 116, 116, 148, 148, 148, 148, 156, 156, 156, 156, 181, 181, 181, 181, 192, 192, 192, 192, 216, 216, 216, 216, 235, 235, 235, 235, 261, 261, 261, 261, 296, 296, 296, 296, 316, 316, 316, 316, 352, 352, 352, 352, 369, 369, 369, 369, 412, 412, 412, 412, 453, 453, 453, 453, 468, 468, 468, 468, 662, 662, 662, 662, 731, 731, 731, 731, 743, 743, 743, 743, 763, 763, 763, 763], "q = (1/2, 1/2, 1/2)": [87, 87, 87, 87, 119, 119, 119, 119, 132, 132, 132, 132, 139, 139, 139, 139, 154, 154, 154, 154, 165, 165, 165, 165, 190, 190, 190, 190, 206, 206, 206, 206, 231, 231, 231, 231, 262, 262, 262, 262, 276, 276, 276, 276, 299, 299, 299, 299, 352, 352, 352, 352, 395, 395, 395, 395, 406, 406, 406, 406, 438, 438, 438, 438, 484, 484, 484, 484, 668, 668, 668, 668, 718, 718, 718, 718, 740, 740, 740, 740, 780, 780, 780, 780], "q = (0, 1/2, 1/2)": [94, 94, 97, 97, 103, 103, 115, 115, 128, 128, 130, 130, 141, 141, 145, 145, 146, 146, 162, 162, 164, 164, 169, 169, 190, 190, 191, 191, 202, 202, 210, 210, 217, 217, 243, 243, 261, 261, 266, 266, 273, 273, 275, 275, 295, 295, 304, 304, 346, 346, 357, 357, 394, 394, 397, 397, 405, 405, 407, 407, 436, 436, 439, 439, 479, 479, 488, 488, 662, 662, 675, 675, 717, 717, 718, 718, 739, 739, 742, 742, 778, 778, 783, 783]}, "dispersion_cm-1": {"(ζ, 0, 0)": {"ζ = 0": [0, 0, 0, 41, 84, 86, 95, 106, 110, 111, 124, 125, 127, 129, 134, 141, 142, 143, 159, 165, 167, 170, 171, 177, 178, 205, 213, 216, 217, 221, 230, 232, 235, 236, 241, 243, 257, 259, 271, 276, 277, 282, 284, 285, 310, 327, 328, 329, 334, 334, 343, 356, 362, 371, 386, 405, 407, 408, 413, 427, 428, 436, 448, 452, 460, 471, 476, 480, 653, 658, 688, 689, 701, 703, 720, 723, 736, 740, 742, 744, 761, 762, 770, 771], "ζ = 1/4*": [20, 24, 40, 43, 70, 84, 89, 109, 111, 114, 123, 126, 126, 128, 133, 139, 143, 149, 161, 161, 166, 169, 171, 174, 180, 200, 213, 217, 217, 221, 232, 232, 233, 237, 246, 247, 256, 259, 269, 274, 277, 281, 284, 284, 312, 325, 325, 327, 336, 336, 344, 353, 364, 370, 390, 405, 406, 407, 416, 426, 428, 436, 445, 452, 466, 472, 475, 479, 654, 657, 689, 689, 701, 702, 721, 723, 736, 738, 743, 744, 761, 762, 771, 771], "ζ = 1/2": [34, 34, 47, 47, 84, 84, 84, 84, 112, 112, 127, 127, 130, 130, 136, 136, 149, 149, 161, 161, 166, 166, 169, 169, 190, 190, 215, 215, 220, 220, 231, 231, 237, 237, 252, 252, 255, 255, 269, 269, 279, 279, 284, 284, 318, 318, 324, 324, 337, 337, 349, 349, 368, 368, 398, 398, 406, 406, 421, 421, 432, 432, 450, 450, 473, 473, 474, 474, 656, 656, 689, 689, 702, 702, 723, 723, 737, 737, 744, 744, 762, 762, 771, 771]}, "(0, ζ, 0)": {"ζ = 0": [0, 0, 0, 41, 84, 86, 95, 106, 110, 111, 124, 125, 127, 129, 133, 134, 142, 143, 159, 165, 170, 171, 171, 177, 178, 205, 213, 216, 217, 226, 230, 232, 235, 236, 238, 241, 253, 257, 259, 276, 277, 279, 282, 284, 310, 327, 328, 329, 334, 343, 345, 356, 361, 371, 386, 405, 407, 408, 413, 427, 429, 438, 448, 452, 460, 471, 476, 480, 653, 658, 678, 689, 701, 703, 723, 736, 737, 740, 742, 757, 761, 762, 766, 770], "ζ = 1/4*": [37, 39, 74, 78, 87, 95, 96, 97, 112, 115, 120, 124, 131, 136, 138, 139, 146, 150, 154, 156, 170, 173, 174, 183, 194, 203, 209, 210, 213, 214, 223, 226, 228, 234, 238, 240, 254, 259, 274, 274, 275, 286, 287, 290, 309, 314, 325, 327, 348, 349, 351, 353, 355, 363, 385, 388, 399, 409, 419, 434, 441, 444, 445, 455, 460, 470, 474, 477, 655, 659, 668, 677, 715, 716, 730, 734, 739, 739, 743, 754, 760, 764, 766, 766], "ζ = 1/2": [77, 77, 79, 79, 92, 92, 101, 101, 114, 114, 116, 116, 136, 136, 147, 147, 155, 155, 161, 161, 175, 175, 184, 184, 199, 199, 199, 199, 209, 209, 215, 215, 234, 234, 236, 236, 258, 258, 263, 263, 294, 294, 296, 296, 314, 314, 318, 318, 348, 348, 358, 358, 368, 368, 371, 371, 396, 396, 430, 430, 446, 446, 457, 457, 467, 467, 469, 469, 659, 659, 665, 665, 729, 729, 734, 734, 738, 738, 747, 747, 762, 762, 766, 766]}, "(0, 0, ζ)": {"ζ = 0": [0, 0, 0, 41, 84, 86, 95, 106, 110, 111, 124, 125, 127, 129, 133, 134, 142, 143, 159, 165, 167, 170, 171, 177, 178, 205, 213, 216, 217, 221, 230, 232, 235, 236, 238, 243, 257, 259, 264, 276, 277, 279, 282, 305, 310, 328, 328, 328, 329, 334, 343, 345, 356, 362, 371, 391, 405, 407, 408, 413, 429, 448, 452, 460, 471, 476, 480, 515, 653, 658, 678, 688, 689, 701, 703, 723, 736, 737, 740, 744, 761, 766, 770, 814], "ζ = 1/4*": [45, 51, 55, 82, 93, 94, 102, 104, 111, 115, 119, 119, 121, 127, 129, 138, 154, 155, 156, 163, 170, 170, 173, 181, 192, 193, 198, 203, 203, 223, 224, 225, 226, 229, 243, 244, 246, 259, 265, 276, 283, 284, 284, 294, 295, 302, 303, 324, 325, 329, 339, 353, 369, 375, 380, 381, 391, 394, 423, 423, 432, 441, 468, 469, 470, 476, 481, 513, 657, 664, 675, 690, 692, 699, 700, 707, 738, 741, 742, 744, 768, 769, 784, 812], "ζ = 1/2": [74, 74, 88, 88, 94, 94, 96, 96, 106, 106, 112, 112, 121, 121, 150, 150, 153, 153, 164, 164, 175, 175, 192, 192, 197, 197, 199, 199, 200, 200, 212, 212, 219, 219, 244, 244, 247, 247, 265, 265, 287, 287, 289, 289, 293, 293, 298, 298, 320, 320, 340, 340, 369, 369, 378, 378, 401, 401, 437, 437, 440, 440, 459, 459, 474, 474, 497, 497, 666, 666, 682, 682, 694, 694, 696, 696, 744, 744, 745, 745, 773, 773, 799, 799]}}, "density_of_states": {"bin_width_cm-1": 50, "percent_of_modes": [1, 6, 13, 13, 11, 11, 7, 7, 7, 6, 0, 0, 0, 5, 9, 5, 0]}, "mean_frequency_cm-1": 344, "mean_frequency_by_element_cm-1": {"Zn": 166, "Mn": 187, "Ge": 293, "O": 440}, "debye_temperature_of_the_mean_frequency_K": 659, "widest_gap_cm-1": 138, "branch_groups": [{"branches": 68, "range_cm-1": [0, 515], "kinetic_energy_percent": {"O": 50, "Mn": 18, "Zn": 18, "Ge": 15}}, {"branches": 16, "range_cm-1": [653, 814], "kinetic_energy_percent": {"O": 87, "Ge": 13}}], "zero_point_energy_meV_per_atom": 63.9, "vibrational_free_energy_meV_per_atom": {"50 K": 64, "100 K": 62, "200 K": 52, "298 K": 34, "600 K": -57, "1000 K": -233}, "vibrational_entropy_J_per_K_mol_atoms": {"50 K": 1.3, "100 K": 5.3, "200 K": 13.8, "298 K": 20.9, "600 K": 36.0, "1000 K": 48.1}, "isochoric_heat_capacity_J_per_K_mol_atoms": {"50 K": 3.2, "100 K": 8.8, "200 K": 15.8, "298 K": 19.4, "600 K": 23.2, "1000 K": 24.3}, "isochoric_specific_heat_at_298_K_J_per_g_K": 0.528, "mean_on_site_force_constant_N_per_m": {"Zn": 132, "Mn": 132, "Ge": 577, "O": 222}, "rms_displacement_along_one_axis_at_298_K_Å": {"Zn": 0.091, "Mn": 0.082, "Ge": 0.071, "O": 0.087}, "rms_displacement_along_one_axis_at_0_K_Å": {"Zn": 0.044, "Mn": 0.044, "Ge": 0.036, "O": 0.057}, "rms_displacement_by_axis_at_298_K_Å": {"Zn": {"a": 0.106, "b": 0.085, "c": 0.079}, "Mn": {"a": 0.076, "b": 0.086, "c": 0.085}, "Ge": {"a": 0.077, "b": 0.075, "c": 0.06}, "O": {"a": 0.092, "b": 0.089, "c": 0.078}}}, "ground_state": {"method": "r²SCAN+U", "program": "dft", "energy_above_hull_meV_per_atom": 23, "magnetic_order": "antiferromagnetic"}, "notes_on_the_results": {"notes": ["The zone's boundary is listed only where a wave doubles the cell. The softest mode there has 35% of its kinetic energy on Zn, 26% on Ge, 22% on O and 17% on Mn, and moves the atoms mostly along b. Zn moves furthest.", "The forces are those of its calculated antiferromagnetic order at 0 K."]}, "run_times": {"this_property": ["r²SCAN+U single point, 157 runs (spin-polarised): from 32 s (28 atoms, 128 k-points) to 12 min (112 atoms, 32 k-points) on 16 vCPUs, summing to 8.7 h.", "PBEsol+U single point (28 atoms, 36 k-points, spin-polarised): 38 s on 4 vCPUs (AMD EPYC).", "PBEsol+U single point (28 atoms, 120 k-points, spin-polarised): 24 s on 16 vCPUs (AMD EPYC).", "PBEsol+U relaxation (28 atoms, 36 k-points, spin-polarised, 5 steps): 21 s on 16 vCPUs (AMD EPYC).", "PBEsol+U single point with band energies, 3 runs (28 atoms, 120 k-points, spin-polarised): from 27 s (bands at 7 k-points) to 53 s (bands at 68 k-points) on 16 vCPUs (AMD EPYC), summing to 1.8 min.", "PBEsol+U DFPT permittivity and Born charges with their ground state (28 atoms, 48 k-points, 192-point k-mesh for the field's response in a reduced basis, spin-polarised): 7.7 min on 16 vCPUs (AMD EPYC).", "phonopy, phonon spectrum and thermal properties from given force constants (28 atoms): 6 s on 4 vCPUs (AMD EPYC).", "phonopy, phonon density of states from given force constants (28 atoms): 3 s on 4 vCPUs (AMD EPYC).", "phonopy, phonon dispersion from given force constants (28 atoms): 2 s on 4 vCPUs (AMD EPYC).", "Together these used 143 vCPU-hours."]}}